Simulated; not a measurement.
{"formula": "CaF2", "space_group": "Fm-3m", "property": "the optical frequencies, with the atoms that move in each", "method": {"name": "lattice dynamics at Γ, starting from the crystal as relaxed in vdW-DF-cx", "program": "VASP 6.6.1", "run_in": "vdW-DF-cx", "as_run": ["VASP calculated the vibrations at Γ from displacements in vdW-DF-cx, for the relaxed crystal."], "in_general": "The harmonic frequencies at the zone centre of the primitive cell are calculated in the ground state's own method and magnetic order, for a metal or an insulator. They leave out the longitudinal shift, anharmonicity and the rest of the zone, so they can't show that a crystal is stable. Against 15 or more crystals' measurements, r²SCAN's and HSE06's highest frequency was typically 2 or 3% off, more if soft. Our DFT code gives the force constants, or VASP the forces on displaced atoms, from which our own scripts take them. The scripts impose the crystal's symmetry and the acoustic sum rule, and find the modes."}, "notes": ["VASP calculated the vibrations at Γ from displacements in vdW-DF-cx, for the relaxed crystal."], "values": {"lowest_optical_vibration_at_Γ_in_cm⁻¹": 250, "highest_vibration_at_Γ_without_the_longitudinal_shift_in_cm⁻¹": 321}, "structure": {"cell": {"a": 5.444}, "sites": [["Ca", "4a", 0, 0, 0], ["F", "8c", 0.25, 0.25, 0.25]], "relaxed_in": "vdW-DF-cx", "starting_structure": "a measured one from the Crystallography Open Database"}, "notes_on_the_results": {"notes": ["Optical vibrations at Γ in cm⁻¹, each with the element that has the largest share of its kinetic energy: 250 (×3, 51% F), 321 (×3, 100% F). In a polar crystal these are the transverse frequencies.", "Each element's frequency in cm⁻¹, if one of its atoms moved in every primitive cell, all in step, with the other atoms held, as a root mean square over sites and directions: Ca 174 and F 260. That leaves out the forces between an atom and its own copies, the nearest 3.8 Å away, so an atom that moved alone could be far faster. The root mean square of all the frequencies at Γ, with the three acoustic ones as zero, is 235 cm⁻¹."]}, "run_times": {"this_calculation": ["VASP, vdW-DF-cx forces in one displaced cell for Γ phonons, 2 runs (3 atoms, 6×6×6 k-mesh): 16 to 20 s each on 16 vCPUs."]}}